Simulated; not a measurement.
{"formula": "Hf2CuAu", "space_group": "P4mm", "property": "surface energy and work function", "of": {"face": "(1 0 0)", "terminations": ["HfCu, with HfAu at 1.69 Å beneath it as cut", "HfAu, with HfCu at 1.69 Å beneath it as cut"]}, "method": {"name": "r²SCAN on a slab", "program": "our DFT code", "known_error": "In our r²SCAN tests, work functions were 0.2 eV too low on average and up to 0.7 (37 faces of 16 crystals), and five elements' mean surface energies within 21% of measurement; compounds' are untested."}, "notes": ["The surface stress is rough: in our test on one face of a metal, it went from 0.8 to 1.9 N/m with the mesh and the thickness.", "The cut breaks 18.7 Hf–Hf (3.06 to 3.38 Å), 9.4 Cu–Au (2.78 Å), 9.4 Hf–Au (2.85 Å) and 9.4 Hf–Cu (2.78 Å) bonds per nm², for the two new faces together.", "The slab's two sides differ, so its energy and stress are their means, and any pair of numbers is in the order of the terminations.", "The slab is bare and stoichiometric. A learned potential (PET-OMat) chose its cut and starting positions, from which r²SCAN relaxed it, with its middle held. A reconstruction may have been missed, and no other thickness was tried.", "The values leave out spin–orbit coupling."], "structure": {"cell": {"a": 3.376, "c": 6.326}, "sites": [["Hf", "1a", 0, 0, 0], ["Hf", "1b", 0.5, 0.5, 0.303], ["Cu", "1a", 0, 0, 0.5294], ["Au", "1b", 0.5, 0.5, 0.7541]], "relaxed_in": "r²SCAN", "starting_structure": "a calculated one from the Open Quantum Materials Database", "slab": {"atoms": 20, "thickness_A": 16.9, "surface_cell": {"a": 3.38, "b": 6.33, "gamma": 90.0}}}, "values": {"mean_surface_energy_J_per_m2": 2.13, "work_function_eV": [3.43, 3.68], "mean_tensile_surface_stress_averaged_over_directions_N_per_m": 1.8, "outer_atoms_move_out_from_slab_middle_A": [{"Hf": -0.1, "Cu": -0.15}, {"Hf": -0.13, "Au": -0.07}]}, "ground_state": {"method": "r²SCAN", "program": "our DFT code", "energy_above_hull_meV_per_atom": 17, "magnetic_order": "none"}, "repeats": [{"of": "a slab", "report": ["VASP repeated this slab, with its atoms where our DFT code left them. Its figures, with our DFT code's in brackets, are: surface energy 2.14 J/m² (2.13 J/m²); surface stress 1.7 N/m (1.8 N/m); work function 3.42 and 3.67 eV (3.43 and 3.68 eV).", "Its runs were for 2 slabs together."]}], "notes_on_the_results": {"notes": ["Another cut of this face gives 2.17 J/m²."]}, "run_times": {"this_property": ["The learned potential PET-OMat, first guess at the structure, which DFT may not use (4 atoms): 7 s on 4 vCPUs (Intel Xeon).", "The learned potential PET-OMat, screening and relaxations of candidate slabs, 3 runs (at most 112 atoms): from 22 s (1 face) to 2.0 min (14 faces) on 16 vCPUs, summing to 3.0 min.", "Our DFT code, r²SCAN relaxation in a fixed cell (8 atoms, 121 k-points, cell with vacuum, 4 steps): 17 s on 4 vCPUs (Intel Xeon).", "Our DFT code, r²SCAN relaxation in a fixed cell, 3 runs (cell with vacuum): from 68 s (20 atoms, 66 k-points, 5 steps) to 1.8 min (40 atoms, 33 k-points, 6 steps) on 16 vCPUs (Intel Xeon), summing to 4.4 min.", "Our DFT code, r²SCAN single point, 5 runs: from 49 s to 2.2 min (both of those: 4 atoms, 2,816 k-points) on 4 vCPUs (Intel Xeon), summing to 6.7 min.", "Our DFT code, r²SCAN single point, 3 runs (cell with vacuum): from 93 s (20 atoms, 144 k-points) to 4.2 min (40 atoms, 80 k-points) on 16 vCPUs (Intel Xeon), summing to 7.5 min.", "Together these used 4.4 vCPU-hours.", "These runs were for 4 cuts of its faces together."]}}